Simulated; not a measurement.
{"formula": "Ag5HgCl12", "space_group": "P-1", "property": "refractive index and optical absorption", "method": {"name": "r²SCAN+rVV10 by independent particles, moved to HSE06's gap, without excitons, local fields, phonons or spin–orbit coupling", "program": "dft", "known_error": "We have no test on magnets, and in our tests on 54 other crystals with direct gaps over 1.2 eV, it missed the refractive index measured below the gap by 3% on average."}, "notes": ["The onsets share the error of HSE06's gap. We have no test on such magnets, and in our tests on 44 magnetic insulators of 3d metals HSE06 missed the measured gap by 0.7 eV on average.", "The remaining notes are on the crystal's structure and ground state.", "Without a U, the gap in r²SCAN+rVV10 of a compound with moments on an open d shell can be several times too narrow.", "r²SCAN+rVV10 can choose the wrong magnetic order, or give one to a crystal that really has none."], "caution": "Some of these results are doubtful; see the notes after them.", "structure": {"cell": {"a": 6.473, "b": 6.481, "c": 11.552, "alpha": 84.93, "beta": 80.53, "gamma": 66.55}, "sites": [["Ag", "1a", 0, 0, 0], ["Ag", "2i", 0.1652, 0.6656, 0.5002], ["Ag", "2i", 0.3326, 0.3325, 0.9979], ["Hg", "1f", 0.5, 0, 0.5], ["Cl", "2i", 0.0777, 0.2962, 0.8722], ["Cl", "2i", 0.1692, 0.3715, 0.3758], ["Cl", "2i", 0.1555, 0.9509, 0.6297], ["Cl", "2i", 0.2559, 0.0399, 0.1254], ["Cl", "2i", 0.4098, 0.6333, 0.8763], ["Cl", "2i", 0.4918, 0.6988, 0.3705]], "relaxed_in": "r²SCAN+rVV10", "starting_structure": "a calculated one from the Alexandria database"}, "values": {"refractive_index_at_long_wavelengths": 2.41, "electronic_permittivity": 5.79, "refractive_index_at_589_nm": 2.09, "refractive_index_at_589_nm_by_polarisation": {"at 31° from b": 1.52, "at 38° from a": 2.29, "at 43° from c": 2.43}, "birefringence_at_long_wavelengths": 0.852, "birefringence_at_589_nm": 0.913, "abbe_number": null, "onset_of_direct_absorption_at_1_per_μm_eV": 1.46, "onset_above_band_gap_eV": 0.02, "onset_of_direct_absorption_at_10_per_μm_eV": 1.64, "direct_absorption_at_589_nm_per_μm": 9.4, "efficiency_of_an_ideal_solar_cell_0.5_μm_thick_by_direct_absorption_percent": 31.9}, "ground_state": {"method": "r²SCAN+rVV10", "program": "dft", "energy_above_hull_meV_per_atom": 18, "magnetic_order": "antiferromagnetic"}, "notes_on_the_results": {"notes": ["Every transition is moved up by 0.99 eV, which makes the least direct gap 1.46 eV, as in HSE06. That is also its band gap, to within 0.02 eV. The calculated cell, of 36 atoms, is nearly 6 copies of a smaller one, whose bands it folds together, so the least direct gap here may be an indirect gap of that smaller cell.", "The transition across r²SCAN+rVV10's least direct gap is weak: its Kane energy 2|p|²/m is 0.02 eV, as a mean over polarisations. The first transition at that point whose mean Kane energy is 1 eV or more lies 2.00 eV higher.", "Some polarisation reaches 1 per μm at 1.46 eV, and at 1.65 eV all of them do, a spread of 0.18 eV. The first polarisation lies at 34° from b and the last at 56° from a, 90° apart.", "Up to 8 eV, the mean ε₂, smoothed by 0.1 eV, has peaks of 7.4 at 1.8 eV, 6.6 at 3.4 eV, 1.2 at 5.1 eV and 1.9 at 6.1 eV.", "Light of 589 nm lies above the direct gap, so the index there is the real part of a complex one, which we haven't tested and which can change fast with the wavelength. The mean index rises by 0.5309 from 656 to 486 nm, for an Abbe number of 2.1, which doesn't count, since the crystal absorbs at or near those wavelengths.", "Sunlight (AM1.5G) offers 30.9 mA/cm² above the band gap of 1.45 eV, of which a film 500 nm thick on a mirror, with no reflection at its front, absorbs 30.1. With only the radiative loss of a perfect absorber with that gap, a film's efficiency would be 31.9%. That is as uncertain as the absorption near the edge.", "The shift exceeds the gap that it corrects, so the strength of the absorption near the edge is uncertain. Where that absorption is strong, the index is uncertain too, even at long wavelengths. In a magnet one shift for all transitions is crude, and those within an ion's own shell, which colour many such crystals, are missing. Local fields would lower the index and the absorption most for light polarised perpendicular to its layers. In our tests on four layered semiconductors, that index less the one within the layers was 0.2 to 0.6 too high, so a large birefringence may be half the real one, and a small one many times too small or of the wrong sign. If p, d or f levels of Hg form a band edge, spin–orbit coupling mixes them, which can brighten a weak or forbidden transition, though not one that parity forbids, and can shrink the spread between polarisations.", "The remaining notes are on the crystal's structure and ground state.", "A non-collinear magnetic order, of which none was calculated, is likely to be lower."]}, "run_times": {"this_property": ["HSE06 single point with band energies (36 atoms, 8 k-points, bands at 9 k-points, spin-polarised): 4.0 min on 32 vCPUs (Intel Xeon).", "r²SCAN+rVV10 single point with independent-particle optics (36 atoms, 54 k-points, 359 bands, k·p interpolation between the k-points, spin-polarised): 4.1 min on 16 vCPUs (Intel Xeon).", "r²SCAN+rVV10 single point with independent-particle optics (36 atoms, 54 k-points, 1 k-point for the optics, 45 empty bands, spin-polarised): 2.2 min on 16 vCPUs (Intel Xeon).", "Together these used 3.8 vCPU-hours."]}}